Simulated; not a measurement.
{"formula": "Sr2IrGa3", "space_group": "P6_3/mmc", "property": "plasma frequency and Fermi velocity", "method": {"name": "r²SCAN", "program": "The DFT code and BoltzTraP2 26.3.1", "known_error": "In our tests on 28 metals, its plasma frequencies missed the measured ones by 13% in the median and were mostly too high, most of all in the magnets Fe and FeSn, at 1.7 and 2.6 times the measured."}, "notes": ["BoltzTraP2 interpolated the bands from 95 irreducible k-points. The sums over the Fermi surface are at 300 K, without spin–orbit coupling. The plasma frequency is Drude's, unscreened. All electrons are taken to have one mean free path λ, which isn't calculated. Correlations that make electrons heavier are left out."], "values": {"plasma_frequency_eV": 3.53, "rms_fermi_velocity_1e5_m_per_s": 4.85, "resistivity_times_mean_free_path_1e-16_ohm_m2": 20.0, "lowest_plasma_frequency_eV": 2.93, "highest_plasma_frequency_eV": 3.8, "resistivity_times_mean_free_path_along_best_axis_1e-16_ohm_m2": 17.2, "resistivity_times_mean_free_path_along_worst_axis_1e-16_ohm_m2": 29.2}, "structure": {"cell": {"a": 5.792, "c": 8.75}, "sites": [["Sr", "4f", "1/3", "2/3", 0.0496], ["Ir", "2a", 0, 0, 0], ["Ga", "6h", 0.8464, 0.6928, 0.25]], "relaxed_in": "r²SCAN", "starting_structure": "a calculated one from the Alexandria database"}, "ground_state": {"method": "r²SCAN", "program": "dft", "energy_above_hull_meV_per_atom": 35, "magnetic_order": "none"}, "notes_on_the_results": {"notes": ["The plasma frequency is 3.80 eV in the ab plane and 2.93 along c, with a root mean square of 3.53. On their own k-mesh, these sums have 0.43 states per eV and atom at the Fermi level.", "The resistivity times λ is 17.2 × 10⁻¹⁶ Ω m² in the ab plane and 29.2 along c, with a harmonic mean of 20.0."]}, "run_times": {"this_property": ["r²SCAN single point with band energies (12 atoms, 245 k-points, bands at 40 k-points): 22 s on 4 vCPUs (AMD EPYC).", "r²SCAN single point with band energies, 2 runs (12 atoms, 245 k-points): 13 s (bands at 95 k-points) and 31 s (bands at 320 k-points) on 16 vCPUs (AMD EPYC).", "BoltzTraP2, band interpolation and Boltzmann transport, 2 runs (12 atoms, 6 bands): 4 s (95 irreducible k-points) and 5 s (40 irreducible k-points) on 4 vCPUs (AMD EPYC).", "Together these used 14 vCPU-minutes."]}}